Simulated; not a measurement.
{"series": "Binding of C₂H₇NO, to give Cd(II) with n × ethanolamine, at a net charge of +2", "what_changes": "the number of ligands, n", "about": "These values are gathered from the members' own records, and the series may have further members that aren't given here. A pair of members is compared in the methods that have both. The methods disagree on it if two put it in opposite orders, each by more than any stated margin, and it's otherwise too close to tell if one is within that margin. Signs are counted likewise. A percentage is null where the mean size is within the margin. Agreement between methods doesn't show that they're right.", "quantities": [{"quantity": "log₁₀ K of binding, with 12 outer waters", "methods_and_checks": ["Single points in def2-TZVPD and SMD water, with any CCSD(T) in a local approximation (DLPNO) and near its basis limit, on B3LYP-D4's structures and vibrations of the lowest forms that a learned potential proposed, at 25 °C. Any CCSD(T) has ωB97M-V's outer waters. All methods share their arrangements, which scatter by about 6 kJ/mol a solute, so small differences between members may be chance. Against 553 binding constants that were measured, or follow from measured constants, ωB97M-V's values with 12 outer waters were 2.5 powers of ten off on average (50% of their mean size), with a mean error of +1.8. The other methods' average misses were: PBE0-D3(BJ) 3.3, r²SCAN-D4 2.9, CCSD(T) 2.5 (on 131). Between like-charged cases that differ only in the ion or the ligand, the 2741 changes were off by 67% of their measured mean size, and 92% of the 1754 of a power of ten or more had the right sign. Within one oxidation state, the 2708 changes were off by 67% of their measured mean size, and 92% of the 1736 of a power of ten or more had the right sign. The check of ωB97M-V, whose marks were 2 powers of ten, 50% and 85%, was missed."], "members": [{"member": "n = 1", "note": "[Cd(H₂O)₇]²⁺ + C₂H₇NO ⇌ [Cd(C₂H₇NO)(H₂O)₄]²⁺ + 3 H₂O.", "ωB97M-V": 4.7, "PBE0-D3(BJ)": 7.9, "r²SCAN-D4": 4.8, "CCSD(T)": 6.0}, {"member": "n = 2", "note": "[Cd(C₂H₇NO)(H₂O)₄]²⁺ + C₂H₇NO ⇌ [Cd(C₂H₇NO)₂(H₂O)₂]²⁺ + 2 H₂O.", "ωB97M-V": 3.1, "PBE0-D3(BJ)": 3.5, "r²SCAN-D4": 2.4, "CCSD(T)": 3.7}], "agreement": {"margin": 0.5, "all methods": {"on_each_member's_sign": {"agree": 2, "disagree": 0}, "on_each_pair's_order": {"agree": 1, "disagree": 0}}, "PBE0-D3(BJ) against ωB97M-V": {"on_each_member's_sign": {"agree": 2, "disagree": 0}, "on_each_pair's_order": {"agree": 1, "disagree": 0}, "mean_difference": 1.8, "mean_absolute_difference_as_percent_of_the_mean_size": 46.2, "mean_absolute_difference_in_changes_between_members_as_percent_of_their_mean_size": 175.0}, "r²SCAN-D4 against ωB97M-V": {"on_each_member's_sign": {"agree": 2, "disagree": 0}, "on_each_pair's_order": {"agree": 1, "disagree": 0}, "mean_difference": -0.3, "mean_absolute_difference_as_percent_of_the_mean_size": 10.3, "mean_absolute_difference_in_changes_between_members_as_percent_of_their_mean_size": 50.0}, "CCSD(T) against ωB97M-V": {"on_each_member's_sign": {"agree": 2, "disagree": 0}, "on_each_pair's_order": {"agree": 1, "disagree": 0}, "mean_difference": 0.95, "mean_absolute_difference_as_percent_of_the_mean_size": 24.4, "mean_absolute_difference_in_changes_between_members_as_percent_of_their_mean_size": 43.7}}}, {"quantity": "log₁₀ K of binding, with no outer waters", "methods_and_checks": ["Single points in def2-TZVPD and SMD water, with any CCSD(T) in a local approximation (DLPNO) and near its basis limit, on B3LYP-D4's structures and vibrations of the lowest forms that a learned potential proposed, at 25 °C. Each species' form was chosen by ωB97M-V, allowing for outer waters, and so needn't be its lowest without them, or in another method. Against 553 binding constants that were measured, or follow from measured constants, ωB97M-V's values with no outer waters were 9.3 powers of ten off on average (185% of their mean size), with a mean error of +9.3. The other methods' average misses were: PBE0-D3(BJ) 10.0, r²SCAN-D4 10.1, LC-ωPBE-D3(BJ) 10.4, CCSD(T) 9.1 (on 188). Between like-charged cases that differ only in the ion or the ligand, the 2741 changes were off by 121% of their measured mean size, and 93% of the 1754 of a power of ten or more had the right sign. Within one oxidation state, the 2708 changes were off by 120% of their measured mean size, and 93% of the 1736 of a power of ten or more had the right sign. The check of ωB97M-V, whose marks were 2 powers of ten, 50% and 85%, was missed."], "members": [{"member": "n = 1", "note": "[Cd(H₂O)₇]²⁺ + C₂H₇NO ⇌ [Cd(C₂H₇NO)(H₂O)₄]²⁺ + 3 H₂O.", "ωB97M-V": 7.1, "PBE0-D3(BJ)": 8.6, "r²SCAN-D4": 6.3, "LC-ωPBE-D3(BJ)": 9.6, "CCSD(T)": 8.4}, {"member": "n = 2", "note": "[Cd(C₂H₇NO)(H₂O)₄]²⁺ + C₂H₇NO ⇌ [Cd(C₂H₇NO)₂(H₂O)₂]²⁺ + 2 H₂O.", "ωB97M-V": 5.6, "PBE0-D3(BJ)": 6.3, "r²SCAN-D4": 5.4, "LC-ωPBE-D3(BJ)": 7.0, "CCSD(T)": 6.3}], "agreement": {"margin": 0.5, "all methods": {"on_each_member's_sign": {"agree": 2, "disagree": 0}, "on_each_pair's_order": {"agree": 1, "disagree": 0}}, "PBE0-D3(BJ) against ωB97M-V": {"on_each_member's_sign": {"agree": 2, "disagree": 0}, "on_each_pair's_order": {"agree": 1, "disagree": 0}, "mean_difference": 1.1, "mean_absolute_difference_as_percent_of_the_mean_size": 17.3, "mean_absolute_difference_in_changes_between_members_as_percent_of_their_mean_size": 53.3}, "r²SCAN-D4 against ωB97M-V": {"on_each_member's_sign": {"agree": 2, "disagree": 0}, "on_each_pair's_order": {"agree": 1, "disagree": 0}, "mean_difference": -0.5, "mean_absolute_difference_as_percent_of_the_mean_size": 7.9, "mean_absolute_difference_in_changes_between_members_as_percent_of_their_mean_size": 40.0}, "LC-ωPBE-D3(BJ) against ωB97M-V": {"on_each_member's_sign": {"agree": 2, "disagree": 0}, "on_each_pair's_order": {"agree": 1, "disagree": 0}, "mean_difference": 1.95, "mean_absolute_difference_as_percent_of_the_mean_size": 30.7, "mean_absolute_difference_in_changes_between_members_as_percent_of_their_mean_size": 73.3}, "CCSD(T) against ωB97M-V": {"on_each_member's_sign": {"agree": 2, "disagree": 0}, "on_each_pair's_order": {"agree": 1, "disagree": 0}, "mean_difference": 1.0, "mean_absolute_difference_as_percent_of_the_mean_size": 15.7, "mean_absolute_difference_in_changes_between_members_as_percent_of_their_mean_size": 40.0}}}, {"quantity": "the product's shortest bond from the centre to that ligand, in Å", "methods_and_checks": ["B3LYP-D4 in C-PCM water, with no outer waters. Each species' form was chosen by ωB97M-V, allowing for outer waters, and so needn't be its lowest without them, or in another method."], "members": [{"member": "n = 1", "note": "In [Cd(C₂H₇NO)(H₂O)₄]²⁺.", "B3LYP-D4": 2.284}, {"member": "n = 2", "note": "In [Cd(C₂H₇NO)₂(H₂O)₂]²⁺.", "B3LYP-D4": 2.271}]}]}